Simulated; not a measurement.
{"formula": "Ba3Gd2P4S16", "space_group": "Pbcn", "property": "a calculation that gave no result", "of": "the gap and the moments in HISS, a hybrid with two range separations", "method": {"name": "a middle-range hybrid, starting from the crystal as relaxed in r²SCAN", "program": "dft", "in_general": "HISS has exact exchange only at middle range (Lucero et al., 2012). Spin–orbit coupling and zero-point motion are left out. Allowing for those, in our tests it usually beat HSE06 in main-group semiconductors above 1.5 eV (tetrahedral ones mostly within 0.3), copper and silver halides, and wide-gap ionic crystals, though there it stays too narrow. Narrower gaps were too wide, and transition-metal oxides' by up to 3 eV. The DFT code gives the levels and the moments, and our own scripts find the band edges among them."}, "notes": ["Its times may leave out other runs that it had begun."], "structure": {"cell": {"a": 19.313, "b": 10.374, "c": 12.767}, "sites": [["Ba", "4c", 0, 0.1173, 0.25], ["Ba", "8d", 0.2275, 0.2109, 0.608], ["Gd", "8d", 0.0737, 0.3718, 0.8876], ["P", "8d", 0.1033, 0.4959, 0.1399], ["P", "8d", 0.131, 0.0616, 0.9518], ["S", "8d", 0.0176, 0.3881, 0.1004], ["S", "8d", 0.0323, 0.118, 0.9146], ["S", "8d", 0.0694, 0.32, 0.6686], ["S", "8d", 0.1464, 0.0687, 0.1117], ["S", "8d", 0.1497, 0.1158, 0.3948], ["S", "8d", 0.1526, 0.434, 0.2684], ["S", "8d", 0.1682, 0.4938, 0.5152], ["S", "8d", 0.1922, 0.2058, 0.8872]], "relaxed_in": "r²SCAN", "starting_structure": "a measured one from the Crystallography Open Database"}, "notes_on_the_results": {"notes": ["It was stopped before it finished."]}, "run_times": {"this_calculation": ["HISS single point with band energies, unfinished, 2 runs (100 atoms, 2 k-points, bands at 1 k-point, spin-polarised): 15 h each on 32 vCPUs (AMD EPYC).", "PBEsol+U single point (100 atoms, 2 k-points, spin-polarised): 76 s on 16 vCPUs (Intel Xeon).", "HISS single point (100 atoms, 2 k-points, spin-polarised): 63 min on 32 vCPUs (AMD EPYC).", "Together these used 994 vCPU-hours."]}}